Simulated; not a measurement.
{"formula": "Ca4Si2O7F2", "space_group": "P2_1/c", "property": "spin–orbit splittings at the band edges", "method": {"name": "r²SCAN with spin–orbit coupling", "program": "dft", "known_error": "In our tests on 11 semiconductors with no atom heavier than tellurium, r²SCAN's split-off energies were typically 5% under the measured ones (in Carrier and Wei, arXiv:cond-mat/0403409), while its gaps are usually too narrow, and its spin splittings have had only one test against measurement (Sakano et al., arXiv:1205.3005)."}, "notes": ["The bands, and so the gap, were made self-consistent with spin–orbit coupling, with no atom moved.", "The crystal has an inversion, which with time reversal keeps every level twofold, so no band's spins are split.", "Coordinates of k are in the reciprocal axes of the conventional cell.", "The remaining notes are on the crystal's structure and ground state.", "The gap in r²SCAN is typically 20 to 30% too narrow, by our tests."], "values": {"r²SCAN_gap_without_the_coupling_eV": 5.37, "r²SCAN_gap_with_the_coupling_eV": 5.37, "valence_top_at": "zone-boundary point k = (0.5, 0, 0)", "conduction_bottom_at": "Γ", "valence_spin_splitting_meV": 0, "valence_spin_splitting_coefficient_α_eV_Å": 0, "conduction_spin_splitting_meV": 0, "conduction_spin_splitting_coefficient_α_eV_Å": 0}, "structure": {"cell": {"a": 7.524, "b": 10.527, "c": 10.88, "beta": 109.5}, "sites": [["Ca", "4e", 0.0296, 0.0847, 0.3159], ["Ca", "4e", 0.1639, 0.6326, 0.586], ["Ca", "4e", 0.3298, 0.1351, 0.9239], ["Ca", "4e", 0.4703, 0.5964, 0.2007], ["Si", "4e", 0.227, 0.194, 0.6326], ["Si", "4e", 0.3477, 0.6918, 0.8778], ["O", "4e", 0.0887, 0.2358, 0.4904], ["O", "4e", 0.2184, 0.0467, 0.67], ["O", "4e", 0.2291, 0.2187, 0.2559], ["O", "4e", 0.2209, 0.7195, 0.2599], ["O", "4e", 0.3024, 0.5447, 0.8374], ["O", "4e", 0.3612, 0.7324, 0.0242], ["O", "4e", 0.4363, 0.2292, 0.6209], ["F", "4e", 0.0748, -0.0005, 0.8968], ["F", "4e", 0.4274, 0.505, 0.6003]], "relaxed_in": "r²SCAN", "starting_structure": "a measured one from the Crystallography Open Database"}, "ground_state": {"method": "r²SCAN", "program": "dft", "energy_above_hull_meV_per_atom": 0, "magnetic_order": "none"}, "notes_on_the_results": {"notes": ["Without the coupling, neither edge is a threefold level that lies clear of the other bands, so no split-off energy is given."]}, "run_times": {"this_property": ["r²SCAN+SOC single point with band energies (60 atoms, 20 k-points, with a search for the band edges over many further k-points): 2.1 min on 16 vCPUs (AMD EPYC)."]}}